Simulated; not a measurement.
{"formula": "Sn2P2Se6", "space_group": "P2_1/c", "property": "point defect", "of": {"defect": "N on Se's site", "site": ["Se", "4e", 0.2912, 0.6985, 0.9646]}, "method": {"name": "r²SCAN+rVV10 supercell at one k-point, searched from several starting structures in PBEsol, corrected for its size, and set against HSE06's band edges", "program": "VASP 6.6.1, with our DFT code for the band edges and the permittivity, and pydefect 0.10.1 for the correction", "known_error": "Twenty-four acceptors' levels were 0.26 eV from measured ones on average, and mostly too deep, and localised holes were up to 0.8 eV too deep; formation energies were 0.5 eV off for Schottky and Frenkel pairs, nearly all in halides, and a like calculation of neutral oxygen vacancies was 0.8 eV off."}, "notes": ["N₂ is taken as no richer than at 1000 K and 1 bar, and all else is at 0 K.", "Only the nearest neighbours are listed, so longer bonds may be left out.", "The remaining notes are on the crystal's structure and ground state.", "The gap in r²SCAN+rVV10 is typically 20 to 30% too narrow, by our tests."], "caution": "Some of these results are doubtful; see the notes after them.", "values": {"host_band_gap_eV": 1.71, "stable_charges": [0, -1], "further_charges_may_be_stable": true, "transition_levels": [{"charges": "0/-1", "above_valence_band_eV": 0.15, "below_conduction_band_eV": 1.56}], "formation_energy_with_fermi_level_at_valence_band_top_eV": {"0": 2.43, "-1": 2.59}, "formation_energy_with_fermi_level_in_mid_gap_eV": 1.73, "growth_for_these_energies": {"favours_the_defect": "most", "chemical_potentials_from_elements_at_0_K_eV": {"N": -1.03, "Se": -0.2}, "in_equilibrium_with": ["the phases into which the crystal would decompose, in its place", "N₂ gas at 1000 K and 1 bar", "elemental P", "solid SnSe₂ from the Materials Project", "solid SnP₂Se₆ (structure by analogy)"]}, "unpaired_electrons": {"0": 1, "-1": 0}}, "structure": {"cell": {"a": 6.852, "b": 7.673, "c": 11.909, "beta": 124.36}, "sites": [["Sn", "4e", 0.2482, 0.128, 0.2891], ["P", "4e", 0.1224, 0.6062, 0.0673], ["Se", "4e", 0.1048, 0.1881, 0.9412], ["Se", "4e", 0.2912, 0.6985, 0.9646], ["Se", "4e", 0.3783, 0.0065, 0.7669]], "relaxed_in": "r²SCAN+rVV10", "starting_structure": "a measured one from the Crystallography Open Database"}, "ground_state": {"method": "r²SCAN+rVV10", "program": "our DFT code", "energy_above_hull_meV_per_atom": 12, "magnetic_order": "none"}, "notes_on_the_results": {"notes": ["Charges from +1 to −1 were calculated, in a supercell of 60 atoms whose images lie 10.3 Å apart. There, at one mean-value k-point, away from Γ, VASP relaxed eleven defect structures with PBEsol, and then, with r²SCAN+rVV10, the best at each charge that the defect held. A relaxation stops, often at its first step in the second functional, once it is predicted to gain under 4 meV more in the first or 8 meV in the second, and that gain is counted. One that runs out of steps may have up to 50 meV left. The size correction (after Kumagai and Oba) uses a static permittivity of 29 to 60 by axis. Of three sites it is on the one that is lowest at a charge of −1, by 0.03 and 0.04 eV in PBEsol. Its other charges were started only there, and on another site its levels may differ.", "Aligned by the mean electrostatic potential, HSE06's valence-band top lies 0.19 eV below r²SCAN+rVV10's, and its conduction-band bottom 0.17 eV above r²SCAN+rVV10's, whose gap is 1.35 eV with the supercell's settings. These values leave out spin–orbit coupling, which narrows the ground state's gap by 0.03 eV. Unless it is said below, a deep level stays put while those edges move, so its depth changes by that edge's shift.", "At the level (0/−1) the hole is localised on and around one Sn (one with 1 N and 2 Se neighbours). Its energy is taken from the orbital that it empties, in the distorted cell with that orbital filled, since r²SCAN would spread it out, and moves with the valence-band top from r²SCAN to HSE06. In our tests holes that spread this far over their neighbours came out 0.2 to 0.3 eV too deep in a cell of the usual size. So this acceptor may really be shallow. It isn't known whether the defect can turn positive, since no starting structure put a second hole into the first one's distortion.", "At a charge of −1, it has 1 P at 1.60 Å, where Se had 1 P at 2.22 Å, and lies 0.8 Å off the site, and one Sn atom has moved 0.9 Å towards the defect's site. At a charge of 0 the defect has the localised hole. 28% of its orbital is on one Sn, with 44% in all on four Se nearby. The Sn's bond to N, of 2.24 Å, shortens by 0.09 Å, and its 2 bonds to Se, of 2.87 to 2.90 Å, shorten by 0.08 Å. The Sn moves 0.28 Å relative to those neighbours. Of the atoms that hold it, two Se close from 5.56 to 4.91 Å.", "These energies put the crystal 12 meV per atom above its competing phases of other formulas, which is within the functional's error, so it is taken as level with them, which narrows the chemical potentials' range or fixes them.", "The following capture's numbers are only for information, and aren't settled, since the carrier is loosely trapped, and in GaN such a one's emission came out 0.8 eV too low. At a charge of 0 the defect can capture an electron from the conduction-band bottom, which frees 1.56 eV. The atoms then move, by 7.9 amu^½ Å in mass-weighted distance, and give 0.46 eV to phonons, so the emission peaks at 1.10 eV. Of that relaxation, 0.13 eV is the correction for the cell's size, mostly for the ions' polarisation beyond it. The motion and its forces are only those within the cell. By the forces that set off that motion, the phonons' mean energy is 28 meV, and so the Huang–Rhys factor is 16. That makes the band 0.26 eV wide at half its height in the cold, and 0.38 eV at 300 K. The two states' parabolas cross 0.66 eV up, which is the classical barrier to capture without light. Any error in HSE06's gap passes into these energies.", "Another form of this crystal is 2 meV per atom lower, so this one may be unstable to a distortion that this supercell can't hold."]}, "run_times": {"this_property": ["Our DFT code, r²SCAN single point (20 atoms, 24 k-points): 20 s on 4 vCPUs (AMD EPYC).", "Our DFT code, r²SCAN single point (20 atoms, 72 k-points): 13 s on 16 vCPUs (AMD EPYC).", "Our DFT code, r²SCAN single point with band energies, 3 runs (20 atoms, 24 k-points): from 14 s (bands at 44 k-points) to 22 s (bands at 71 k-points) on 16 vCPUs (AMD EPYC), summing to 52 s.", "Our DFT code, HSE06 single point with band energies (20 atoms, 36 k-points, bands at 6 k-points): 5.8 min on 32 vCPUs (AMD EPYC).", "Our DFT code, r²SCAN single point with band energies (20 atoms, 36 k-points, bands at 4 k-points): 24 s on 4 vCPUs (AMD EPYC).", "Our DFT code, r²SCAN DFPT Γ-point phonons, permittivity and Born charges with their ground state (20 atoms, 36 k-points, further k-points of its own for the field's response): 3.4 min on 16 vCPUs (AMD EPYC).", "Our DFT code, r²SCAN DFPT Γ-point phonons with their ground state (20 atoms, 120 k-points): 3.2 min on 16 vCPUs (AMD EPYC).", "pydefect, finite-size charge corrections, 21 runs: 2 to 3 s each on 4 vCPUs, summing to 52 s.", "Its runs, timed or not, include those on the perfect crystal, and any on an element, but not those behind its hull of competing phases."]}}